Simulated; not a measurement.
{"formula": "Ti3NiIr2Al3", "space_group": "P-62m", "property": "orbital make-up of the electronic states", "method": {"name": "r²SCAN, with Löwdin's projections of the states", "program": "our DFT code", "known_error": "In our tests on 61 crystals, our DFT code and VASP agreed within 0.05 eV on a centre and 1 point on a share nine times in ten, but another choice of orbitals often changes a share by 10 to 60% of itself, and typically moves a centre by 0.1 eV, or by 0.3 for an early metal's d and 0.7 for a metal's p."}, "notes": ["Our DFT code projects the states on free atoms' orbitals, made orthogonal by Löwdin's method, and our own script averages over energy, so counts and shares are approximate.", "A shell's centre is the mean energy of the middle 80% of its filled states, over all its element's atoms, and its marks are the means around their 10% and 90% points. Its count includes its share of the bonds, so a formally empty shell has one too.", "Energies are from the Fermi level, and states are counted down to −12 eV, or −17 for Ti 3d and Al 3p. A shell may have gaps between its marks, so its centre is a mean and needn't be a level. Weight in a distant band can pull a mark far out, and the centre too.", "Densities of states are of both spins, and are converged to about 5%, except beside narrow peaks and in dips. Those at the Fermi level are averaged over about 0.1 eV, so beside a steep edge they take in its tail.", "The rest of the states lies in shells that aren't named, such as most elements' outer s, or in no orbital, as between the atoms. Most metals' empty p shells aren't projected on, so their neighbours' counts and shares take in part of that weight.", "These states are calculated without spin–orbit coupling, which would split Ir 5d."], "values": {"filled_shells": {"Ti 3d": {"electrons_per_atom": 2.8, "centre_eV": -2.31, "lower_mark_eV": -5.1, "upper_mark_eV": -0.4}, "Ni 3d": {"electrons_per_atom": 8.9, "centre_eV": -2.4, "lower_mark_eV": -3.6, "upper_mark_eV": -1.1}, "Ir 5d": {"electrons_per_atom": 8.0, "centre_eV": -3.49, "lower_mark_eV": -5.0, "upper_mark_eV": -1.9}, "Al 3p": {"electrons_per_atom": 2.5, "centre_eV": -3.39, "lower_mark_eV": -6.8, "upper_mark_eV": -0.6}}, "states_at_the_fermi_level_per_eV_per_atom": 0.18, "mean_states_per_eV_per_atom_in_ranges_from_the_fermi_level": {"−1.5 to 0 eV": 0.63, "−0.3 to 0 eV": 0.39, "0 to 0.3 eV": 0.25, "0 to 1.5 eV": 0.78}, "shares_at_the_fermi_level_percent": {"Ti 3d": 50, "Al 3p": 21, "Ni 3d": 14, "Ir 5d": 8, "the rest": 7}, "states_at_the_fermi_level_per_eV_per_atom_of_its_element": {"Ti 3d": 0.27, "Ni 3d": 0.22, "Ir 5d": 0.067, "Al 3p": 0.11}}, "structure": {"cell": {"a": 7.113, "c": 3.019}, "sites": [["Ti", "3f", 0.391, 0, 0], ["Ni", "1a", 0, 0, 0], ["Ir", "2d", "1/3", "2/3", 0.5], ["Al", "3g", 0.7368, 0, 0.5]], "relaxed_in": "r²SCAN", "starting_structure": "a calculated one from the Open Quantum Materials Database"}, "ground_state": {"method": "r²SCAN", "program": "our DFT code", "energy_above_hull_meV_per_atom": 21, "magnetic_order": "none"}, "notes_on_the_results": {"notes": ["Within 1.5 eV of the Fermi level the density of states, per eV and atom and averaged over about 0.1 eV, is highest (1.45) at +1.30 eV. Within 1.5 eV of the Fermi level it is lowest (0.18) at the Fermi level."]}, "run_times": {"this_property": ["Our DFT code, r²SCAN single point with density of states (9 atoms, 432 k-points, 2,662-point k-mesh for the density of states): 18 s on 16 vCPUs (AMD EPYC)."]}}